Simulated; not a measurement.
{"formula": "PdAs2O6", "space_group": "P-31m", "property": "shifts of the vibrations at Γ with pressure", "method": {"name": "harmonic modes at Γ, from force constants by displacements in r²SCAN, in cells with 2% less and more volume, with the shape and atoms relaxed, in the same magnetic order", "program": "The DFT code, with our own scripts for the modes and their slopes", "known_error": "We haven't tested a magnet's slopes against measurement, but in 14 insulators without moments, half of 62 measured slopes, all under 10 cm⁻¹ per GPa, were met within 0.4."}, "notes": ["A Grüneisen parameter is −d ln ν/d ln V, and a slope is that times the frequency over the bulk modulus, both at zero pressure and 0 K.", "In our tests, two codes' Grüneisen parameters differed by up to 0.15 for lines above 170 cm⁻¹, and mostly by up to 0.4 for those from 90 to 150, and none under 90 was compared. For a line near 90 cm⁻¹ that pressure softens fast, they were −5.9 and −4.4.", "Polar modes are taken at their transverse frequencies.", "The remaining notes are on the crystal's structure and ground state.", "r²SCAN can choose the wrong magnetic order, or give one to a crystal that really has none."], "caution": "The crystal's structure or ground state is in some doubt; see the notes after the results.", "structure": {"cell": {"a": 4.842, "c": 4.688}, "sites": [["Pd", "1a", 0, 0, 0], ["As", "2d", "1/3", "2/3", 0.5], ["O", "6k", 0.3719, 0, 0.2838]], "relaxed_in": "r²SCAN", "starting_structure": "a calculated one from the Materials Project"}, "values": {"highest_mode_slope_cm-1_per_GPa": 4.2, "highest_mode_gruneisen_parameter": 0.87, "least_gruneisen_parameter_of_modes_from_50_cm-1": 0.31, "modes": [{"frequency_cm-1": 166, "symmetry": "A2u", "allowed_in": "infrared", "gruneisen_parameter": 1.8, "slope_cm-1_per_GPa": 1.9, "kinetic_energy_and_motion": "Pd 64%, O 26%"}, {"frequency_cm-1": 187, "symmetry": "Eu", "allowed_in": "infrared", "gruneisen_parameter": 2.78, "slope_cm-1_per_GPa": 3.4, "kinetic_energy_and_motion": "Pd 69%, As 24%"}, {"frequency_cm-1": 193, "symmetry": "A2g", "allowed_in": "neither Raman nor infrared", "gruneisen_parameter": 0.31, "slope_cm-1_per_GPa": 0.4, "kinetic_energy_and_motion": "As 96%"}, {"frequency_cm-1": 295, "symmetry": "Eg", "allowed_in": "Raman", "gruneisen_parameter": 0.71, "slope_cm-1_per_GPa": 1.4, "kinetic_energy_and_motion": "O 96%"}, {"frequency_cm-1": 347, "symmetry": "A2u", "allowed_in": "infrared", "gruneisen_parameter": 1.45, "slope_cm-1_per_GPa": 3.3, "kinetic_energy_and_motion": "O 85%"}, {"frequency_cm-1": 365, "symmetry": "Eu", "allowed_in": "infrared", "gruneisen_parameter": 0.45, "slope_cm-1_per_GPa": 1.1, "kinetic_energy_and_motion": "O 84%, As 15%"}, {"frequency_cm-1": 406, "symmetry": "Eg", "allowed_in": "Raman", "gruneisen_parameter": 0.76, "slope_cm-1_per_GPa": 2.0, "kinetic_energy_and_motion": "As 91%"}, {"frequency_cm-1": 410, "symmetry": "A1g", "allowed_in": "Raman", "gruneisen_parameter": 0.74, "slope_cm-1_per_GPa": 2.0, "kinetic_energy_and_motion": "O 100%"}, {"frequency_cm-1": 537, "symmetry": "Eg", "allowed_in": "Raman", "gruneisen_parameter": 0.86, "slope_cm-1_per_GPa": 3.0, "kinetic_energy_and_motion": "O 98%; stretches As–O"}, {"frequency_cm-1": 541, "symmetry": "Eu", "allowed_in": "infrared", "gruneisen_parameter": 1.26, "slope_cm-1_per_GPa": 4.4, "kinetic_energy_and_motion": "O 82%, As 18%; stretches As–O"}, {"frequency_cm-1": 604, "symmetry": "Eu", "allowed_in": "infrared", "gruneisen_parameter": 1.0, "slope_cm-1_per_GPa": 3.9, "kinetic_energy_and_motion": "O 100%; stretches As–O"}, {"frequency_cm-1": 613, "symmetry": "A2u", "allowed_in": "infrared", "gruneisen_parameter": 0.83, "slope_cm-1_per_GPa": 3.3, "kinetic_energy_and_motion": "O 62%, As 38%; stretches As–O"}, {"frequency_cm-1": 631, "symmetry": "A2g", "allowed_in": "neither Raman nor infrared", "gruneisen_parameter": 0.87, "slope_cm-1_per_GPa": 3.6, "kinetic_energy_and_motion": "O 96%; stretches As–O"}, {"frequency_cm-1": 706, "symmetry": "A1u", "allowed_in": "neither Raman nor infrared", "gruneisen_parameter": 0.78, "slope_cm-1_per_GPa": 3.6, "kinetic_energy_and_motion": "O 100%; stretches As–O"}, {"frequency_cm-1": 726, "symmetry": "A1g", "allowed_in": "Raman", "gruneisen_parameter": 0.88, "slope_cm-1_per_GPa": 4.1, "kinetic_energy_and_motion": "O 100%; stretches As–O"}, {"frequency_cm-1": 749, "symmetry": "Eg", "allowed_in": "Raman", "gruneisen_parameter": 0.87, "slope_cm-1_per_GPa": 4.2, "kinetic_energy_and_motion": "O 97%; stretches As–O"}], "bulk_modulus_GPa": 154, "percent_change_of_axes_for_1_percent_of_volume": {"a": 0.18, "c": 0.63}}, "ground_state": {"method": "r²SCAN", "program": "dft", "energy_above_hull_meV_per_atom": 0, "magnetic_order": "antiferromagnetic"}, "notes_on_the_results": {"notes": ["A separate calculation of its harmonic spectrum, by frozen waves, found no imaginary mode at its own wavevectors.", "The remaining notes are on the crystal's structure and ground state.", "Without a U, the gap in r²SCAN of a compound with moments on an open d shell can be several times too narrow."]}, "run_times": {"this_property": ["r²SCAN relaxation in a fixed cell, 5 runs (18 atoms, 256 k-points, spin-polarised): from 11 s (1 step) to 16 s (3 steps) on 16 vCPUs (AMD EPYC), summing to 68 s.", "r²SCAN finite-difference Γ-point phonons with their ground state, 3 runs (18 atoms, 108 k-points, spin-polarised): 81 to 86 s each on 16 vCPUs (AMD EPYC), summing to 4.2 min.", "Together these used 85 vCPU-minutes."]}}